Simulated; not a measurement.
{"formula": "SmCdGa", "space_group": "P-62m", "property": "plasma frequency and Fermi velocity", "method": {"name": "r²SCAN", "program": "Our DFT code and BoltzTraP2 26.3.1", "known_error": "In our tests on 28 metals, its plasma frequencies missed the measured ones by 13% in the median and were mostly too high, most of all in the magnets Fe and FeSn, at 1.7 and 2.6 times the measured."}, "notes": ["BoltzTraP2 interpolated the bands from 96 irreducible k-points. The sums over the Fermi surface are at 300 K, without spin–orbit coupling. The plasma frequency is Drude's, unscreened. All electrons are taken to have one mean free path λ, which isn't calculated. Correlations that make electrons heavier are left out.", "The remaining notes are on the crystal's structure and ground state.", "Sm is calculated as trivalent, with its 4f electrons held in the core, so their moment and levels are left out. Its PAW file is pslibrary's, regenerated with an added f projector that was set by agreement with VASP."], "caution": "The crystal's structure or ground state is in some doubt; see the notes after the results.", "values": {"plasma_frequency_eV": 1.52, "rms_fermi_velocity_1e5_m_per_s": 4.04, "resistivity_times_mean_free_path_1e-16_ohm_m2": 91.0, "lowest_plasma_frequency_eV": 1.09, "highest_plasma_frequency_eV": 2.14, "resistivity_times_mean_free_path_along_best_axis_1e-16_ohm_m2": 48.9, "resistivity_times_mean_free_path_along_worst_axis_1e-16_ohm_m2": 160}, "structure": {"cell": {"a": 7.317, "c": 4.44}, "sites": [["Sm", "3f", 0.4217, 0, 0], ["Cd", "3g", 0.7521, 0, 0.5], ["Ga", "1a", 0, 0, 0], ["Ga", "2d", "1/3", "2/3", 0.5]], "relaxed_in": "r²SCAN", "starting_structure": "a calculated one from the Materials Project"}, "ground_state": {"method": "r²SCAN", "program": "our DFT code", "energy_above_hull_meV_per_atom": 0, "magnetic_order_without_4f_moments": "none"}, "notes_on_the_results": {"notes": ["The plasma frequency is 1.09 eV in the ab plane and 2.14 along c, with a root mean square of 1.52. On their own k-mesh, these sums have 0.12 states per eV and atom at the Fermi level.", "The resistivity times λ is 160 × 10⁻¹⁶ Ω m² in the ab plane and 48.9 along c, with a harmonic mean of 91.0.", "The remaining notes are on the crystal's structure and ground state.", "Only estimates put some other structures of this formula higher, so one may still be lower. They rest partly on a stored DFT result in VASP's r²SCAN, shifted by a fit to the scale of our DFT code's r²SCAN, and partly on a structure that a learned potential relaxed, and DFT didn't."]}, "run_times": {"this_property": ["Our DFT code, r²SCAN single point with band energies, 2 runs (9 atoms, 243 k-points): 23 s (bands at 48 k-points) and 32 s (bands at 96 k-points) on 4 vCPUs (AMD EPYC).", "Our DFT code, r²SCAN single point with band energies (9 atoms, 243 k-points, bands at 320 k-points): 25 s on 16 vCPUs (AMD EPYC).", "BoltzTraP2, band interpolation and Boltzmann transport, 2 runs (9 atoms, 6 bands): 3 s (48 irreducible k-points) and 3 s (96 irreducible k-points) on 4 vCPUs (AMD EPYC).", "Together these used 11 vCPU-minutes."]}}